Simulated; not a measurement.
{"series": "Ions by the loss of X from RhX4, in the gas", "what_changes": "the ligand X", "about": "These values are gathered from the members' own records, and the series may have further members that aren't given here. A pair of members is compared in the methods that have both. The methods disagree on it if two put it in opposite orders, each by more than any stated margin, and it's otherwise too close to tell if one is within that margin. Signs are counted likewise. A percentage is null where the mean size is within the margin. Agreement between methods doesn't show that they're right.", "quantities": [{"quantity": "the threshold at 0 K of dissociative attachment, with the electron on what is lost, in eV", "methods_and_checks": ["A threshold is the least energy that an electron has to bring for the parts at rest, with no barrier or resonance calculated, and a negative one means that the step gives out energy. Single points in PySCF, in a triple-zeta basis with diffuse functions (quadruple zeta for CCSD(T)), on ωB97X-D3(BJ) structures, with a shared spin–orbit shift and, unless the value is vertical, zero-point energy. A member may never have been made. Each ion has the lowest form that any start reached. Other isomers weren't searched for, and may lie lower. Thresholds of attachment aren't checked against measurements."], "members": [{"member": "e⁻ + RhF4 → RhF3 + F⁻ (X = F)", "ωB97M-V": -0.8, "PBE0-D3(BJ)": -0.49, "r²SCAN-D4": 0.05, "B2GP-PLYP-D3(BJ)": -0.63, "CCSD(T)": -0.66}, {"member": "e⁻ + RhCl4 → RhCl3 + Cl⁻ (X = Cl)", "note": "The methods disagree on the spin of RhCl3: the triplet is lower in PBE0-D3(BJ) and r²SCAN-D4, by up to 0.24 eV. The relaxed RhCl3 is taken as the singlet in every method. The methods disagree on the spin of RhCl3: the quintet is lower in r²SCAN-D4, by up to 0.02 eV. The relaxed RhCl3 is taken as the singlet in every method.", "ωB97M-V": -1.82, "PBE0-D3(BJ)": -1.47, "r²SCAN-D4": -1.18, "B2GP-PLYP-D3(BJ)": -1.46, "CCSD(T)": -1.62}, {"member": "e⁻ + RhBr4 → RhBr3 + Br⁻ (X = Br)", "note": "The methods disagree on the spin of RhBr3: the triplet is lower in PBE0-D3(BJ) and r²SCAN-D4, by up to 0.19 eV. The relaxed RhBr3 is taken as the singlet in every method. The methods disagree on the spin of RhBr3: the quintet is lower in r²SCAN-D4, by up to 0.06 eV. The relaxed RhBr3 is taken as the singlet in every method.", "ωB97M-V": -1.85, "PBE0-D3(BJ)": -1.47, "r²SCAN-D4": -1.2, "B2GP-PLYP-D3(BJ)": -1.44, "CCSD(T)": -1.64}, {"member": "e⁻ + RhI4 → RhI3 + I⁻ (X = I)", "note": "The methods disagree on the spin of RhI3: the triplet is lower in r²SCAN-D4, by up to 0.04 eV. The relaxed RhI3 is taken as the singlet in every method.", "ωB97M-V": -1.85, "PBE0-D3(BJ)": -1.42, "r²SCAN-D4": -1.21, "B2GP-PLYP-D3(BJ)": -1.4, "CCSD(T)": -1.61}], "agreement": {"margin": 0.05, "all methods": {"on_each_member's_sign": {"agree": 3, "disagree": 0, "too_close_to_tell": 1}, "on_each_pair's_order": {"agree": 3, "disagree": 0, "too_close_to_tell": 3}}, "PBE0-D3(BJ) against ωB97M-V": {"on_each_member's_sign": {"agree": 4, "disagree": 0}, "on_each_pair's_order": {"agree": 3, "disagree": 0, "too_close_to_tell": 3}, "mean_difference": 0.368, "mean_absolute_difference_as_percent_of_the_mean_size": 23.3, "mean_absolute_difference_in_changes_between_members_as_percent_of_their_mean_size": 12.3}, "r²SCAN-D4 against ωB97M-V": {"on_each_member's_sign": {"agree": 3, "disagree": 0, "too_close_to_tell": 1}, "on_each_pair's_order": {"agree": 3, "disagree": 0, "too_close_to_tell": 3}, "mean_difference": 0.695, "mean_absolute_difference_as_percent_of_the_mean_size": 44.0, "mean_absolute_difference_in_changes_between_members_as_percent_of_their_mean_size": 20.1}, "B2GP-PLYP-D3(BJ) against ωB97M-V": {"on_each_member's_sign": {"agree": 4, "disagree": 0}, "on_each_pair's_order": {"agree": 3, "disagree": 0, "too_close_to_tell": 3}, "mean_difference": 0.348, "mean_absolute_difference_as_percent_of_the_mean_size": 22.0, "mean_absolute_difference_in_changes_between_members_as_percent_of_their_mean_size": 28.0}, "CCSD(T) against ωB97M-V": {"on_each_member's_sign": {"agree": 4, "disagree": 0}, "on_each_pair's_order": {"agree": 3, "disagree": 0, "too_close_to_tell": 3}, "mean_difference": 0.198, "mean_absolute_difference_as_percent_of_the_mean_size": 12.5, "mean_absolute_difference_in_changes_between_members_as_percent_of_their_mean_size": 9.7}}}, {"quantity": "the threshold at 0 K of dissociative ionisation, in eV", "methods_and_checks": ["A threshold is the least energy that an electron has to bring for the parts at rest, with no barrier or resonance calculated, and a negative one means that the step gives out energy. Single points in PySCF, in a triple-zeta basis with diffuse functions (quadruple zeta for CCSD(T)), on ωB97X-D3(BJ) structures, with a shared spin–orbit shift and, unless the value is vertical, zero-point energy. A member may never have been made. Each ion has the lowest form that any start reached. Other isomers weren't searched for, and may lie lower. The check that follows covers only the members that are marked as within it. On 16 measured thresholds of dissociative ionisation (of halomethanes, three hydrides and three carbonyls), ωB97M-V is off by a mean of 0.25 eV (2.1%), which passes the limit of 3% that was set beforehand, as do its trends."], "members": [{"member": "e⁻ + RhF4 → RhF3⁺ + F + 2 e⁻ (X = F)", "note": "The methods disagree on the spin of RhF3⁺: the quartet is lower in PBE0-D3(BJ) and r²SCAN-D4, by up to 0.16 eV. The relaxed RhF3⁺ is taken as the doublet in every method.", "ωB97M-V": 14.18, "PBE0-D3(BJ)": 14.25, "r²SCAN-D4": 14.62, "B2GP-PLYP-D3(BJ)": 14.14, "CCSD(T)": 14.24}, {"member": "e⁻ + RhCl4 → RhCl3⁺ + Cl + 2 e⁻ (X = Cl)", "note": "The methods disagree on the spin of RhCl3⁺: the doublet is lower in ωB97M-V, by up to 0.04 eV. The relaxed RhCl3⁺ is taken as the quartet in every method.", "ωB97M-V": 12.07, "PBE0-D3(BJ)": 11.86, "r²SCAN-D4": 11.81, "B2GP-PLYP-D3(BJ)": 11.82, "CCSD(T)": 11.92}, {"member": "e⁻ + RhBr4 → RhBr3⁺ + Br + 2 e⁻ (X = Br)", "note": "The methods disagree on the spin of RhBr3⁺: the doublet is lower in ωB97M-V, by up to 0.06 eV. The relaxed RhBr3⁺ is taken as the quartet in every method.", "ωB97M-V": 11.11, "PBE0-D3(BJ)": 10.99, "r²SCAN-D4": 10.95, "B2GP-PLYP-D3(BJ)": 10.96, "CCSD(T)": 11.04}, {"member": "e⁻ + RhI4 → RhI3⁺ (rearranged) + I + 2 e⁻ (X = I)", "note": "RhI3⁺ has 2 new I–I contacts at a bonding distance (2.84 Å). So this value isn't comparable with an intact ion's. The quartet of RhI3⁺ lies too close to its doublet to be sure of its spin.", "ωB97M-V": 9.84, "PBE0-D3(BJ)": 10.17, "r²SCAN-D4": 10.65, "B2GP-PLYP-D3(BJ)": 10.58, "CCSD(T)": 10.13}], "agreement": {"margin": 0.05, "all methods": {"on_each_member's_sign": {"agree": 4, "disagree": 0}, "on_each_pair's_order": {"agree": 6, "disagree": 0}}, "PBE0-D3(BJ) against ωB97M-V": {"on_each_member's_sign": {"agree": 4, "disagree": 0}, "on_each_pair's_order": {"agree": 6, "disagree": 0}, "mean_difference": 0.0175, "mean_absolute_difference_as_percent_of_the_mean_size": 1.5, "mean_absolute_difference_in_changes_between_members_as_percent_of_their_mean_size": 12.9}, "r²SCAN-D4 against ωB97M-V": {"on_each_member's_sign": {"agree": 4, "disagree": 0}, "on_each_pair's_order": {"agree": 6, "disagree": 0}, "mean_difference": 0.208, "mean_absolute_difference_as_percent_of_the_mean_size": 3.5, "mean_absolute_difference_in_changes_between_members_as_percent_of_their_mean_size": 27.3}, "B2GP-PLYP-D3(BJ) against ωB97M-V": {"on_each_member's_sign": {"agree": 4, "disagree": 0}, "on_each_pair's_order": {"agree": 6, "disagree": 0}, "mean_difference": 0.075, "mean_absolute_difference_as_percent_of_the_mean_size": 2.5, "mean_absolute_difference_in_changes_between_members_as_percent_of_their_mean_size": 22.0}, "CCSD(T) against ωB97M-V": {"on_each_member's_sign": {"agree": 4, "disagree": 0}, "on_each_pair's_order": {"agree": 6, "disagree": 0}, "mean_difference": 0.0325, "mean_absolute_difference_as_percent_of_the_mean_size": 1.2, "mean_absolute_difference_in_changes_between_members_as_percent_of_their_mean_size": 10.4}}}, {"quantity": "the threshold at 0 K of dissociative attachment, with the electron on what remains, in eV", "methods_and_checks": ["A threshold is the least energy that an electron has to bring for the parts at rest, with no barrier or resonance calculated, and a negative one means that the step gives out energy. Single points in PySCF, in a triple-zeta basis with diffuse functions (quadruple zeta for CCSD(T)), on ωB97X-D3(BJ) structures, with a shared spin–orbit shift and, unless the value is vertical, zero-point energy. A member may never have been made. Each ion has the lowest form that any start reached. Other isomers weren't searched for, and may lie lower. Thresholds of attachment aren't checked against measurements."], "members": [{"member": "e⁻ + RhF4 → RhF3⁻ + F (X = F)", "note": "The methods disagree on the spin of RhF3⁻: the quartet is lower in B2GP-PLYP-D3(BJ), by up to 0.04 eV. The relaxed RhF3⁻ is taken as the doublet in every method. CCSD(T) is unsure, since its triples move it by 0.69 eV for this value.", "ωB97M-V": -1.18, "PBE0-D3(BJ)": -0.66, "r²SCAN-D4": 0.2, "B2GP-PLYP-D3(BJ)": -0.81, "CCSD(T)": -0.9}, {"member": "e⁻ + RhCl4 → RhCl3⁻ + Cl (X = Cl)", "note": "CCSD(T) is unsure, since its triples move it by 0.83 eV for this value. The doublet of RhCl3⁻ lies too close to its quartet to be sure of its spin.", "ωB97M-V": -2.48, "PBE0-D3(BJ)": -2.07, "r²SCAN-D4": -1.55, "B2GP-PLYP-D3(BJ)": -1.91, "CCSD(T)": -2.24}, {"member": "e⁻ + RhBr4 → RhBr3⁻ + Br (X = Br)", "note": "ωB97M-V is 0.40 eV from CCSD(T) for this value, so the main value is unsure. CCSD(T) is unsure, since its triples move it by 0.82 eV for this value. Its own record has more doubts.", "ωB97M-V": -2.82, "PBE0-D3(BJ)": -2.29, "r²SCAN-D4": -1.8, "B2GP-PLYP-D3(BJ)": -1.94, "CCSD(T)": -2.42}, {"member": "e⁻ + RhI4 → RhI3⁻ + I (X = I)", "note": "The methods disagree on the spin of RhI3⁻: the doublet is lower in B2GP-PLYP-D3(BJ), by up to 0.02 eV. The relaxed RhI3⁻ is taken as the quartet in every method. ωB97M-V is 0.53 eV from CCSD(T) for this value, so the main value is unsure. Its own record has more doubts.", "ωB97M-V": -2.85, "PBE0-D3(BJ)": -2.27, "r²SCAN-D4": -1.93, "B2GP-PLYP-D3(BJ)": -1.69, "CCSD(T)": -2.32}], "agreement": {"margin": 0.05, "all methods": {"on_each_member's_sign": {"agree": 3, "disagree": 1}, "on_each_pair's_order": {"agree": 3, "disagree": 2, "too_close_to_tell": 1}}, "PBE0-D3(BJ) against ωB97M-V": {"on_each_member's_sign": {"agree": 4, "disagree": 0}, "on_each_pair's_order": {"agree": 5, "disagree": 0, "too_close_to_tell": 1}, "mean_difference": 0.51, "mean_absolute_difference_as_percent_of_the_mean_size": 21.9, "mean_absolute_difference_in_changes_between_members_as_percent_of_their_mean_size": 9.7}, "r²SCAN-D4 against ωB97M-V": {"on_each_member's_sign": {"agree": 3, "disagree": 1}, "on_each_pair's_order": {"agree": 5, "disagree": 0, "too_close_to_tell": 1}, "mean_difference": 1.06, "mean_absolute_difference_as_percent_of_the_mean_size": 45.6, "mean_absolute_difference_in_changes_between_members_as_percent_of_their_mean_size": 27.5}, "B2GP-PLYP-D3(BJ) against ωB97M-V": {"on_each_member's_sign": {"agree": 4, "disagree": 0}, "on_each_pair's_order": {"agree": 3, "disagree": 1, "too_close_to_tell": 2}, "mean_difference": 0.745, "mean_absolute_difference_as_percent_of_the_mean_size": 31.9, "mean_absolute_difference_in_changes_between_members_as_percent_of_their_mean_size": 50.1}, "CCSD(T) against ωB97M-V": {"on_each_member's_sign": {"agree": 4, "disagree": 0}, "on_each_pair's_order": {"agree": 5, "disagree": 0, "too_close_to_tell": 1}, "mean_difference": 0.362, "mean_absolute_difference_as_percent_of_the_mean_size": 15.5, "mean_absolute_difference_in_changes_between_members_as_percent_of_their_mean_size": 18.5}}}]}